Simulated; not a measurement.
{"material": "amorphous SiO₂/largely crystalline HfO₂ with an oxide layer of 75% Ta and 25% Ba", "family": "dipole layers between amorphous silica and largely crystalline hafnia", "design": {"dopant": "Ta", "codopant": "Ba", "share": 25}, "added_cations_1e14_per_cm2": {"Ba": 1.81, "Ta": 5.44}, "method": "Learned potentials made this structure. NEP89 quenched the two films, and PET-MAD relaxed them, and then, with every mass set to 25 u, melted the middle of the stack at 5000 K, held it at 3200 K for 4.5 ps, cooled it to 1400 K in 9 ps and then to 100 K, and relaxed it. r²SCAN at 500 eV (PAW, Γ point, dipole correction) then relaxed it for up to 12 steps, towards 0.12 eV/Å. Atoms tagged 0 stayed where the potentials put them, and those tagged 2 moved as one body. The undoped stacks' and crystalline oxides' values were calculated beforehand in the DFT code, with the same PAW files. A threshold shift is the vacuum step of a blank, which is the same stack with a layer of HfO₂, less this stack's.", "check_against_measurements": "This method missed its check: for six elements, differences between mean shifts were 0.32 V off, where 0.25 was allowed and predicting no change gives 0.44. That supports a large change's direction, and not its size. The other quantities are unchecked. No measured shift was compared for Ba.", "limits": "There is no silicon channel, gate metal or fixed charge, and the layer was put at the interface by hand. The potentials have no explicit long-range electrostatics. PET-MAD's energies favour large dipoles more than r²SCAN's do, so it probably exaggerates differences between layers. The slab's free faces can set its gap. The melt's height is fixed by an assumed volume for each oxide, which the added thickness mostly repeats.", "note": "This is one small glass. Its step scatters from glass to glass by 0.6 to 1.2 V, depending on the layer, so only the mean of many is a prediction. A state's shares are as the DFT code divides it among the atoms, and another division would give other shares.", "zero_of_the_shifts": "The blank only adds HfO₂ to HfO₂, which should shift nothing, yet its vacuum step lies 0.26 ± 0.05 V from that of the stack with no layer, for an unknown cause. So the zero of these shifts is unsure by about that much, and those from the blank were mostly more negative than the measured ones.", "threshold_shift_of_all_cells_V": {"mean": -0.51, "standard_error": 0.082, "cells": 127, "mean_from_the_stack_with_no_layer": -0.246}, "r2SCAN": {"vacuum_step_hafnia_less_silica_eV": -2.471, "slab_gap_eV": 3.189, "highest_filled_state_shares": {"O": 0.94, "Si": 0.04, "Hf": 0.0, "Ta": 0.0, "Ba": 0.01}, "lowest_empty_state_shares": {"O": 0.36, "Si": 0.0, "Hf": 0.08, "Ta": 0.56, "Ba": 0.0}, "threshold_shift_V": 0.547, "largest_force_left_eV_per_angstrom": 0.102, "dopants": {"Ba": {"effective_coordination_number": 5.45, "oxygen_bond_angstrom": 2.765, "share_of_its_oxygens_on_Si": 0.33, "share_of_its_oxygens_on_Hf": 0.58}, "Ta": {"effective_coordination_number": 5.38, "oxygen_bond_angstrom": 1.956, "share_of_its_oxygens_on_Si": 0.21, "share_of_its_oxygens_on_Hf": 0.71}}, "Si_O_Si_bridges": 44, "oxygens_on_one_Si": 8, "O_O_bonds": 0}, "structure_from_the_learned_potentials": {"cell_angstrom": [10.5, 10.5, 30.0], "elements": "O O O O O Si O Si O O O O Si O Si O Si O Si O O O O Si O Si Si Si O Si O O O Si O Si Si O Si Si O O Si O O Si O Si O O O O O O O Si Si O O O O Si O O O O O O Si O O Si O O O O Hf O Hf Hf Hf Hf O O O O O O O Hf O O O O O O Hf O Hf Hf O O O O O O Hf O O O O Hf O Hf O O O Hf O Hf O O O O Hf O O O O O Hf Hf Hf O O Hf Hf O O Hf O Hf Hf Hf Ta O O Ta Ta O O O O O O Ba O O Ta O O O Ba O Ta Ta O O O", "tags": "1110100010101001100111111110100100011111110100100011001110100000010000101121112222212122212111212212111121221121212122222211221222121111121121121111111111111111111111111", "positions_angstrom": [[4.121, 1.875, 10.313], [2.542, 7.723, 10.064], [6.249, 4.828, 11.652], [7.817, 4.798, 8.149], [6.019, 0.683, 17.175], [1.522, 1.25, 6.398], [5.402, 3.393, 7.892], [4.64, 0.647, 6.529], [7.072, 8.406, 11.874], [2.52, 8.545, 5.578], [4.208, 4.714, 9.899], [1.077, 5.396, 6.879], [4.45, 0.453, 9.604], [9.558, 6.74, 8.11], [8.636, 4.002, 6.992], [9.558, 0.875, 9.488], [2.828, 7.459, 11.644], [3.071, 0.876, 6.284], [10.462, 2.067, 8.751], [3.433, 8.738, 12.391], [1.435, 6.956, 12.303], [7.767, 6.879, 9.942], [5.638, 10.106, 13.167], [9.918, 3.904, 11.088], [10.366, 0.474, 12.103], [0.084, 6.217, 12.779], [6.492, 9.924, 11.801], [1.106, 8.886, 6.295], [8.494, 3.314, 11.624], [4.436, 5.568, 5.897], [0.708, 10.421, 5.835], [0.325, 2.9, 10.154], [4.964, 9.688, 5.895], [10.241, 6.297, 6.69], [1.336, 2.779, 5.792], [8.374, 7.78, 11.158], [4.65, 4.981, 11.426], [9.346, 8.977, 10.616], [4.43, 2.265, 11.851], [9.296, 0.088, 10.909], [4.001, 6.362, 11.868], [9.639, 5.091, 10.05], [2.011, 4.146, 6.425], [10.452, 0.951, 14.866], [1.316, 8.785, 7.922], [4.153, 4.334, 8.376], [3.66, 1.301, 12.873], [5.995, 3.208, 6.368], [0.04, 7.7, 5.912], [4.352, 5.691, 7.518], [0.175, 4.623, 12.359], [10.432, 6.392, 14.413], [7.597, 3.036, 6.262], [9.241, 5.176, 6.023], [3.023, 10.201, 9.48], [0.246, 10.431, 13.61], [7.057, 3.56, 12.4], [9.753, 3.099, 7.734], [9.221, 6.828, 12.154], [5.626, 4.54, 5.503], [3.855, 8.33, 7.817], [4.02, 8.399, 6.187], [4.667, 7.1, 5.451], [5.421, 1.825, 5.763], [1.115, 1.322, 7.943], [5.491, 10.127, 10.518], [2.792, 3.655, 7.778], [5.012, 0.698, 8.113], [2.661, 8.774, 8.839], [3.067, 4.83, 5.383], [3.931, 3.76, 12.249], [8.626, 5.834, 9.078], [10.108, 3.109, 18.694], [9.116, 2.894, 20.892], [2.215, 2.005, 24.616], [5.71, 5.502, 20.911], [3.977, 9.347, 20.504], [7.419, 5.882, 19.001], [7.465, 8.402, 24.189], [2.214, 5.816, 23.094], [0.465, 8.403, 24.192], [0.465, 3.152, 24.191], [7.465, 6.929, 22.801], [5.844, 8.275, 20.383], [0.464, 9.654, 22.607], [0.403, 8.993, 16.323], [0.466, 1.681, 22.801], [5.716, 7.257, 24.615], [0.465, 4.404, 22.608], [5.574, 6.838, 18.835], [9.213, 9.696, 24.562], [5.916, 8.652, 17.553], [2.167, 5.486, 20.953], [8.085, 8.99, 15.804], [9.214, 2.005, 24.615], [7.385, 0.359, 19.273], [3.966, 8.402, 24.192], [7.464, 1.68, 22.801], [4.24, 9.824, 17.027], [5.714, 5.816, 23.093], [1.603, 2.186, 17.208], [9.25, 0.267, 20.924], [5.686, 2.977, 20.828], [7.351, 2.78, 18.992], [2.214, 7.256, 24.617], [2.081, 3.028, 20.246], [5.714, 0.567, 23.091], [9.215, 7.255, 24.616], [3.774, 8.142, 18.756], [2.262, 8.237, 20.816], [3.963, 4.402, 22.61], [0.538, 9.461, 20.48], [7.464, 9.653, 22.605], [2.166, 6.835, 19.27], [3.963, 9.652, 22.608], [5.205, 6.134, 16.9], [2.212, 9.697, 24.565], [2.214, 0.567, 23.092], [0.465, 6.93, 22.802], [9.215, 0.567, 23.09], [5.714, 2.006, 24.616], [5.714, 4.448, 24.567], [5.632, 0.363, 21.001], [9.28, 8.17, 20.803], [7.464, 3.152, 24.192], [3.965, 1.68, 22.802], [0.538, 8.119, 18.973], [3.964, 6.929, 22.805], [7.462, 4.403, 22.608], [2.212, 4.447, 24.568], [7.414, 4.36, 20.475], [9.215, 5.816, 23.092], [7.626, 9.27, 20.582], [2.224, 6.503, 17.151], [1.836, 10.161, 13.826], [2.44, 1.455, 18.908], [3.897, 4.173, 20.483], [9.214, 4.445, 24.565], [2.323, 0.265, 20.802], [0.509, 0.51, 16.734], [5.715, 9.698, 24.564], [0.346, 4.144, 20.44], [9.34, 6.875, 19.041], [3.965, 3.152, 24.192], [9.126, 1.66, 19.367], [6.04, 2.273, 12.081], [3.934, 5.6, 19.116], [9.703, 7.954, 15.469], [5.762, 1.629, 19.475], [0.394, 0.612, 19.103], [4.09, 0.499, 15.421], [4.275, 0.257, 18.992], [2.338, 10.3, 17.538], [3.844, 8.451, 15.375], [0.486, 5.549, 18.982], [5.094, 3.072, 15.21], [3.344, 5.182, 14.929], [7.805, 0.356, 11.515], [7.45, 9.88, 17.333], [9.183, 5.488, 20.853], [9.021, 0.709, 17.406], [9.945, 9.025, 13.826], [0.543, 4.502, 16.347], [9.433, 6.721, 16.953], [3.75, 10.084, 13.742], [3.662, 6.601, 15.987], [7.11, 3.733, 13.972], [8.196, 8.613, 18.623], [4.218, 2.704, 18.851]]}, "structure_after_r2SCAN": {"cell_angstrom": [10.5, 10.5, 30.0], "elements": "O O O O O Si O Si O O O O Si O Si O Si O Si O O O O Si O Si Si Si O Si O O O Si O Si Si O Si Si O O Si O O Si O Si O O O O O O O Si Si O O O O Si O O O O O O Si O O Si O O O O Hf O Hf Hf Hf Hf O O O O O O O Hf O O O O O O Hf O Hf Hf O O O O O O Hf O O O O Hf O Hf O O O Hf O Hf O O O O Hf O O O O O Hf Hf Hf O O Hf Hf O O Hf O Hf Hf Hf Ta O O Ta Ta O O O O O O Ba O O Ta O O O Ba O Ta Ta O O O", "tags": "1110100010101001100111111110100100011111110100100011001110100000010000101121112222212122212111212212111121221121212122222211221222121111121121121111111111111111111111111", "positions_angstrom": [[4.16, 1.916, 10.25], [2.544, 7.671, 10.011], [6.267, 4.825, 11.599], [7.817, 4.798, 8.149], [5.957, 0.833, 16.983], [1.522, 1.25, 6.398], [5.402, 3.393, 7.892], [4.64, 0.647, 6.529], [7.055, 8.405, 11.853], [2.52, 8.545, 5.578], [4.18, 4.726, 9.897], [1.077, 5.396, 6.879], [4.444, 0.461, 9.589], [9.558, 6.74, 8.11], [8.636, 4.002, 6.992], [9.479, 0.914, 9.42], [2.843, 7.434, 11.579], [3.071, 0.876, 6.284], [10.462, 2.067, 8.751], [3.404, 8.756, 12.279], [1.46, 6.921, 12.241], [7.731, 6.872, 9.912], [5.61, 10.116, 13.138], [9.914, 3.888, 11.066], [10.365, 0.524, 11.938], [0.08, 6.23, 12.688], [6.473, 9.923, 11.781], [1.106, 8.886, 6.295], [8.489, 3.287, 11.58], [4.436, 5.568, 5.897], [0.708, 10.421, 5.835], [0.334, 2.887, 10.152], [4.964, 9.688, 5.895], [10.241, 6.297, 6.69], [1.336, 2.779, 5.792], [8.344, 7.802, 11.093], [4.668, 4.993, 11.401], [9.275, 9.006, 10.516], [4.432, 2.289, 11.793], [9.236, 0.112, 10.821], [4.045, 6.384, 11.854], [9.641, 5.088, 10.045], [2.011, 4.146, 6.425], [10.386, 1.032, 14.667], [1.316, 8.785, 7.922], [4.153, 4.334, 8.376], [3.606, 1.296, 12.732], [5.995, 3.208, 6.368], [0.04, 7.7, 5.912], [4.352, 5.691, 7.518], [0.146, 4.622, 12.348], [10.407, 6.47, 14.305], [7.597, 3.036, 6.262], [9.241, 5.176, 6.023], [3.02, 10.193, 9.504], [0.202, 10.49, 13.441], [7.068, 3.568, 12.362], [9.753, 3.099, 7.734], [9.236, 6.864, 12.062], [5.626, 4.54, 5.503], [3.855, 8.33, 7.817], [4.02, 8.399, 6.187], [4.667, 7.1, 5.451], [5.421, 1.825, 5.763], [1.115, 1.322, 7.943], [5.484, 10.131, 10.498], [2.792, 3.655, 7.778], [5.012, 0.698, 8.113], [2.661, 8.774, 8.839], [3.067, 4.83, 5.383], [3.951, 3.778, 12.233], [8.626, 5.834, 9.078], [10.054, 3.211, 18.463], [9.04, 2.991, 20.66], [2.136, 2.089, 24.36], [5.633, 5.604, 20.667], [3.895, 9.445, 20.255], [7.339, 5.986, 18.768], [7.386, 8.486, 23.932], [2.134, 5.9, 22.837], [0.386, 8.487, 23.935], [0.386, 3.236, 23.935], [7.386, 7.013, 22.544], [5.76, 8.391, 20.139], [0.385, 9.738, 22.35], [0.318, 9.071, 16.13], [0.386, 1.765, 22.545], [5.637, 7.341, 24.359], [0.386, 4.488, 22.352], [5.504, 6.942, 18.595], [9.134, 9.78, 24.306], [5.865, 8.775, 17.344], [2.091, 5.579, 20.7], [7.995, 9.098, 15.573], [9.135, 2.089, 24.358], [7.314, 0.476, 19.044], [3.886, 8.486, 23.936], [7.385, 1.764, 22.544], [4.154, 9.898, 16.839], [5.635, 5.9, 22.837], [1.533, 2.263, 16.976], [9.167, 0.372, 20.677], [5.618, 3.086, 20.567], [7.287, 2.894, 18.738], [2.135, 7.34, 24.361], [2.009, 3.132, 20.001], [5.635, 0.651, 22.834], [9.136, 7.339, 24.36], [3.699, 8.249, 18.5], [2.191, 8.334, 20.562], [3.884, 4.486, 22.354], [0.459, 9.546, 20.227], [7.385, 9.737, 22.349], [2.086, 6.929, 19.01], [3.884, 9.736, 22.351], [5.144, 6.235, 16.685], [2.133, 9.781, 24.309], [2.135, 0.651, 22.835], [0.386, 7.014, 22.546], [9.136, 0.651, 22.834], [5.635, 2.09, 24.359], [5.635, 4.532, 24.311], [5.556, 0.474, 20.748], [9.205, 8.273, 20.575], [7.385, 3.236, 23.935], [3.886, 1.764, 22.546], [0.462, 8.215, 18.731], [3.885, 7.012, 22.548], [7.383, 4.487, 22.352], [2.132, 4.531, 24.312], [7.337, 4.456, 20.219], [9.136, 5.9, 22.836], [7.554, 9.37, 20.33], [2.164, 6.551, 16.916], [1.771, 10.177, 13.699], [2.367, 1.564, 18.668], [3.819, 4.269, 20.228], [9.135, 4.529, 24.308], [2.241, 0.364, 20.56], [0.439, 0.584, 16.524], [5.636, 9.782, 24.308], [0.272, 4.245, 20.19], [9.262, 6.976, 18.798], [3.886, 3.235, 23.936], [9.055, 1.761, 19.13], [6.026, 2.288, 12.101], [3.864, 5.707, 18.884], [9.619, 8.045, 15.264], [5.692, 1.725, 19.215], [0.305, 0.709, 18.871], [3.994, 0.582, 15.275], [4.197, 0.37, 18.762], [2.249, 10.376, 17.361], [3.778, 8.525, 15.195], [0.408, 5.652, 18.738], [5.092, 3.093, 15.093], [3.314, 5.208, 14.735], [7.78, 0.363, 11.509], [7.388, 10.006, 17.092], [9.107, 5.583, 20.603], [8.941, 0.842, 17.175], [9.866, 9.101, 13.637], [0.422, 4.563, 16.141], [9.314, 6.817, 16.751], [3.688, 10.1, 13.616], [3.6, 6.651, 15.753], [7.149, 3.783, 13.925], [8.157, 8.756, 18.39], [4.142, 2.818, 18.592]]}, "run_times": ["melt and quench of 2 cells with the learned potential PET-MAD, 64 runs (169 atoms): 2,035 to 5,130 s each on 4 vCPUs (AMD EPYC, Intel Xeon).", "r²SCAN relaxation, 128 runs (169 atoms): 124 to 1,449 s each on 16 vCPUs (AMD EPYC, Intel Xeon).", "HSE06 single point, 4 runs (169 atoms): 440 to 736 s each on 16 vCPUs (AMD EPYC, Intel Xeon)."]}